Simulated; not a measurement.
{"formula": "P2Te2O9", "space_group": "Cc", "property": "point defect", "of": {"defect": "Sn on Te's site", "site": ["Te", "4a", 0.0252, 0.4697, 0.0574]}, "method": {"name": "r²SCAN supercell at one k-point, searched from several starting structures in PBEsol, relaxed in VASP, given its energies by single points in our DFT code, corrected for its size, and set against HSE06's band edges", "program": "VASP 6.6.1 for the supercells' structures, with our DFT code for their energies, our DFT code for the band edges and the permittivity, and pydefect 0.10.1 for the correction", "known_error": "This sort of defect wasn't checked systematically, but donors' levels deeper than 0.1 eV were 0.4 eV from measured ones on average, and anion vacancies' 0.6 eV; formation energies were 0.5 eV off for Schottky and Frenkel pairs, nearly all in halides, and a like calculation of neutral oxygen vacancies was 0.8 eV off. All those tests but the oxygen vacancies' had VASP's energies for the supercells, and not our DFT code's. The cells weren't relaxed again in our DFT code, which would usually change the energies only slightly. A capture's relaxation and emission peak are more sensitive to that."}, "notes": ["Charges from 0 to −2 were calculated, in a supercell of 78 atoms whose images lie 10.6 Å apart. There, at one mean-value k-point, away from Γ, VASP relaxed nine defect structures with PBEsol, and then, with r²SCAN, the best at each charge that the defect held. A relaxation stops, often at its first step in the second functional, once it is predicted to gain under 4 meV more in the first or 8 meV in the second, and that gain is counted. One that runs out of steps may have up to 50 meV left. The size correction (after Kumagai and Oba) uses a static permittivity of 12.9 to 19.0 by axis. Of two sites it is on the one that is lowest at a charge of −2, by 0.32 eV in PBEsol. Its other charges were started only there, and on another site its levels may differ.", "The remaining notes are on the crystal's structure and ground state.", "The gap in r²SCAN is typically 20 to 30% too narrow, by our tests.", "With spin–orbit coupling a gap in r²SCAN is usually too narrow, so it needn't be nearer the real one than the gap without."], "caution": "Some of these results are doubtful; see the notes after them.", "structure": {"cell": {"a": 5.373, "b": 13.675, "c": 9.606, "beta": 103.4}, "sites": [["P", "4a", 0, 0.0971, 0], ["P", "4a", 0.0588, 0.1832, 0.5913], ["Te", "4a", 0.0252, 0.4697, 0.0574], ["Te", "4a", 0.256, 0.2104, 0.2947], ["O", "4a", 0.0051, 0.2039, 0.9519], ["O", "4a", 0.0103, 0.1909, 0.4268], ["O", "4a", 0.0411, 0.2831, 0.6618], ["O", "4a", 0.0736, 0.0934, 0.1651], ["O", "4a", 0.1932, 0.0352, 0.9415], ["O", "4a", 0.2297, 0.4455, 0.4416], ["O", "4a", 0.3296, 0.1407, 0.6469], ["O", "4a", 0.3566, 0.3842, 0.1314], ["O", "4a", 0.4754, 0.1082, 0.3872]], "relaxed_in": "r²SCAN", "starting_structure": "a measured one from the Crystallography Open Database"}, "values": {"host_band_gap_eV": 5.07, "stable_charges": [0, -1, -2], "further_charges_may_be_stable": true, "transition_levels": [{"charges": "0/-1", "above_valence_band_eV": 3.25, "below_conduction_band_eV": 1.82}, {"charges": "-1/-2", "above_valence_band_eV": 3.28, "below_conduction_band_eV": 1.79}], "formation_energy_with_fermi_level_at_valence_band_top_eV": {"0": 1.23, "-1": 4.49, "-2": 7.77}, "formation_energy_with_fermi_level_in_mid_gap_eV": 1.23, "growth_for_these_energies": {"favours_the_defect": "most", "chemical_potentials_from_elements_at_0_K_eV": {"Sn": -3.89, "Te": -1.05}, "in_equilibrium_with": ["solid SnP₂O₇ from the Materials Project", "solid P₂Te₄O₁₃ from the Materials Project"]}, "unpaired_electrons": {"0": 0, "-1": 1, "-2": 0}, "capture_of_a_carrier": {"charge_before": -1, "captures": "hole", "zero_phonon_line_eV": 3.25, "relaxation_energy_eV": 1.71, "mean_phonon_energy_meV": 59, "huang_rhys_factor": 28.8, "classical_barrier_to_nonradiative_capture_eV": 0.35, "emission_peak_if_radiative_eV": 1.54, "emission_width_at_300_K_eV": 0.83}}, "ground_state": {"method": "r²SCAN", "program": "our DFT code", "energy_above_hull_meV_per_atom": 0, "magnetic_order": "none"}, "notes_on_the_results": {"notes": ["Aligned by the mean electrostatic potential, HSE06's valence-band top lies 0.60 eV below r²SCAN's, and its conduction-band bottom 0.32 eV above r²SCAN's, whose gap is 4.15 eV with the supercell's settings. These values leave out spin–orbit coupling, which narrows the ground state's gap by 0.14 eV. Unless it is said below, a deep level stays put while those edges move, so its depth changes by that edge's shift.", "The formation energies and levels are from single points in our DFT code with r²SCAN, at the same k-point, on the structures that VASP relaxed: the perfect cell's and the defect's at charges of 0, −1 and −2. The elements' energies are our DFT code's too, as the chemical potentials are. The structures, the spins, the orbitals that decide which states count and the relaxation that follows a capture are VASP's. So are r²SCAN's own gap and band edges above, and the energy by which the perfect crystal traps a carrier, which therefore compares only roughly with the energies here.", "At a charge of −2, it has 5 O at 2.19 to 2.41 Å, where Te had 5 O at 1.92 to 2.13 Å, and lies 0.3 Å off the site. At a charge of −1, with one unpaired electron and 55% of the atoms' spin on one Sn, it has 5 O at 2.05 to 2.18 Å, where Te had 5 O at 1.92 to 2.13 Å. At a charge of 0, it has 5 O at 1.95 to 2.04 Å, where Te had 5 O at 1.92 to 2.13 Å, and lies 0.3 Å off the site.", "At a charge of −1 the defect can capture a hole from the valence-band top, which frees 3.25 eV. The atoms then move, by 5.0 amu^½ Å in mass-weighted distance, and give 1.71 eV to phonons, so the emission peaks at 1.54 eV. Of that relaxation, 0.40 eV is the correction for the cell's size, mostly for the ions' polarisation beyond it. The motion and its forces are only those within the cell. By the forces that set off that motion, the phonons' mean energy is 59 meV, and so the Huang–Rhys factor is 29. That makes the band 0.75 eV wide at half its height in the cold, and 0.83 eV at 300 K. The two states' parabolas cross 0.35 eV up, which is the classical barrier to capture without light. Any error in HSE06's gap passes into these energies. Stiff modes rule the phonons' mean energy, so the Huang–Rhys factor is a lower bound. The hole is taken from its band's edge, though by this method it first traps itself in this crystal, by 0.86 eV, which would lower the zero-phonon line by as much. In our tests in GaN, this method's emission peaks were 0.15 to 0.9 eV too low.", "No run was made at a positive charge, since the search stops where PBEsol shows no level of the defect's own for more holes, so such a state isn't ruled out.", "O₂ is taken as no richer than at 1000 K and 1 bar, and all else is at 0 K. With the Fermi level less than 1.19 eV below the conduction-band bottom its energy is below zero, so it would form until it had pushed the Fermi level back.", "The charge −1 is stable by only 0.01 eV, which is within this method's error, so it may not be stable at all. Only the nearest neighbours are listed, so longer bonds may be left out. HSE06 often makes so wide a gap too narrow, by a few tenths of an eV or, in the widest, by over 2 eV, so levels may lie further from one edge or both than is given, and one just inside the true gap may be missed. The edges' error also passes into the formation energies of charged states, and of those with a shallow or localised carrier."]}, "run_times": {"this_property": ["Our DFT code, r²SCAN single point, 5 runs: from 17 s (26 atoms, 30 k-points) to 43 s (78 atoms, 1 k-point, spin-polarised, charged cell) on 4 vCPUs, summing to 2.3 min.", "Our DFT code, HSE06 single point with band energies (26 atoms, 20 k-points, bands at 2 k-points): 90 s on 16 vCPUs (AMD EPYC).", "Our DFT code, r²SCAN single point with band energies (26 atoms, 75 k-points, bands at 4 k-points): 15 s on 16 vCPUs (AMD EPYC).", "Our DFT code, r²SCAN DFPT Γ-point phonons, permittivity and Born charges with their ground state (26 atoms, 30 k-points, further k-points of its own for the field's response): 74 s on 16 vCPUs (AMD EPYC).", "pydefect, finite-size charge corrections, 9 runs: 2 to 3 s each on 4 vCPUs (AMD EPYC), summing to 20 s.", "Its runs, timed or not, include those on the perfect crystal, and any on an element, but not those behind its hull of competing phases."]}}